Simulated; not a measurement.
{"material": "amorphous Sb₁₁Te₅₉Se₃₀", "nominal_atomic_percent": {"Sb": 11.0, "Se": 30.0, "Te": 59.0}, "how_its_cells_were_made": "A learned potential (a NEP) cooled 6 melts of about 100 atoms (starting temperature 1200 K) at 0.7 K/ps, under 0.3 GPa, and another, PET-MAD, annealed them. VASP, in r²SCAN+rVV10 without spin, then relaxed each glass's atoms and volume at 0 K. The melts were cooled under a load, which was chosen to bring six trial glasses near their measured densities. So fast a quench leaves more disorder than a real glass has, and the composition may really crystallise or unmix.", "cells": 6, "density": {"method": "The volume that VASP's r²SCAN+rVV10 gave after the learned potential's quench.", "known_error": "It was about 4% under the measured density in 32 chalcogenide glasses and films.", "g_per_cm3": 5.5}, "thermal_conductivity": {"method": "Calculated by the harmonic theory of Allen and Feldman, in r²SCAN+rVV10 without spin, by our plane-wave PAW DFT code. That relaxed each cell's atoms again at its volume, to 0.003 eV/Å, and found its force constants by perturbation theory, at 300 eV and Γ. They were interpolated to 4×4×4 wavevectors. The long-ranged forces of the Born charges are left out in every cell, where the filled and empty levels at that k-point, which may be a defect's, lie within 0.5 eV, and the levels there are smeared by 0.05 eV. A mode's diffusivity sums its couplings to the others by the heat flux, and we gave that sum's delta function a Gaussian's standard deviation of 0.26 to 0.29 meV, which is four spacings of the lower half of the modes. The modes have Bose–Einstein statistics, and the structure is frozen at every temperature. Anharmonicity, the long free paths of sound waves, any electrons' heat and a film's interfaces are left out.", "known_error": "It usually reads low, and it failed its check on changes. For about 35 chalcogenide glasses and films at room temperature, it gave a median of about 0.75 of the measured value, and 0.6 to 1.15 for eight in ten. Most bulk selenides read about 0.7, as did Ge₂Sb₂Te₅, the best-measured film, while one laboratory's films and two Te-rich glasses mostly read high. It followed the changes among bulk Ge–Ga–Se glasses, but among like tellurides it did worse than assuming none. Other temperatures are unchecked, and many such glasses soften or crystallise below 600 K.", "numerical_tests": "In tests on about ten chalcogenide cells, another k-point moved the value at 300 K by up to 4%, and the recommended 500 eV by about 1% at most. Leaving out the Born charges' forces lowered it by 2 to 6%. VASP's force constants, with our own sum, gave 7% more in one cell. Twice the atoms moved GeSe₂'s by −1 ± 3%.", "cautions": ["Some of these results are doubtful; see the notes after them."], "at_300_k_w_per_m_k": 0.148, "its_standard_error_over_the_cells": 0.003, "by_cell_at_300_k_w_per_m_k": {"1": 0.143, "2": 0.14, "3": 0.163, "4": 0.147, "5": 0.152, "6": 0.142}, "thermal_diffusivity_at_300_k_mm2_per_s": 0.124, "by_temperature_w_per_m_k": {"100 K": 0.14, "150 K": 0.145, "200 K": 0.146, "250 K": 0.147, "300 K": 0.148, "400 K": 0.148, "500 K": 0.149, "600 K": 0.149}, "notes_on_the_results": {"cautions": ["In cells 1, 2, 3 and 4, some interpolated modes away from Γ are imaginary, and are left out."]}}, "minimum_thermal_conductivity": {"method": "Cahill and Pohl's formula, for comparison, with the speeds of sound from Voigt's averages of VASP's r²SCAN+rVV10 elastic constants. For those a learned potential proposed how the ions follow a strain.", "known_error": "It reads high. For about 35 chalcogenides, the value at 300 K was a median 1.3 times the measured one, and 1.1 to 2.1 for eight in ten. Such cells' Young's moduli average about 14% under the measured ones, so the speeds are probably a little low.", "longitudinal_and_transverse_speeds_km_per_s": [2.18, 1.14], "at_300_k_w_per_m_k": 0.23, "at_high_temperature_w_per_m_k": 0.24}, "thermodynamics": {"method": "Our harmonic sums over the same r²SCAN+rVV10 modes of our DFT code, at constant volume.", "known_error": "They weren't checked against measurements. They leave out anharmonicity, expansion, the glass transition and the configurational entropy.", "heat_capacity_j_per_g_k": {"100 K": 0.183, "150 K": 0.202, "200 K": 0.21, "250 K": 0.214, "300 K": 0.216, "400 K": 0.219, "500 K": 0.22, "600 K": 0.22}, "vibrational_entropy_at_300_k_j_per_k_and_mole_of_atoms": 49.7, "zero_point_energy_mev_per_atom": 18.1}, "vibrations": {"method": "Our sums over the same harmonic r²SCAN+rVV10 modes and Allen–Feldman diffusivities of our DFT code, with the cells pooled. A participation ratio is 1 where all atoms share a mode's energy equally.", "known_error": "They weren't checked against measurements. In four cells of various glasses, VASP's wavenumbers agreed within about 5 cm⁻¹ (root mean square). So small a cell describes the lowest band poorly, and overstates a localised mode's participation ratio.", "columns": ["per cent of the modes", "their mean diffusivity in mm²/s", "per cent of the conductivity at 300 K", "their mean participation ratio at Γ"], "by_wavenumber_per_cm": {"0 to 20": [4.3, 0.432, 15.3, 0.43], "20 to 40": [13.2, 0.256, 27.8, 0.49], "40 to 60": [16.0, 0.183, 24.1, 0.48], "60 to 80": [14.8, 0.129, 15.6, 0.43], "80 to 100": [11.9, 0.087, 8.4, 0.35], "100 to 120": [7.0, 0.048, 2.7, 0.19], "120 to 140": [5.9, 0.038, 1.8, 0.16], "140 to 160": [7.7, 0.032, 1.9, 0.16], "160 to 180": [6.8, 0.021, 1.1, 0.12], "180 to 200": [5.3, 0.015, 0.6, 0.1], "200 to 220": [5.5, 0.01, 0.4, 0.07], "220 to 240": [1.5, 0.005, 0.1, 0.04], "240 to 260": [0.1, 0.0, 0.0, 0.02]}}, "run_times": ["r²SCAN+rVV10 relaxation, perturbation theory and Allen–Feldman sums in our DFT code, 6 runs (96 to 104 atoms): 970 to 4,063 s each on 16 vCPUs (AMD EPYC)."]}